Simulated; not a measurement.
{"formula": "Na4NpO5", "space_group": "I4/m", "property": "electric field gradients and quadrupole couplings", "method": {"name": "r²SCAN+U (U = 1 eV on Np)", "program": "dft", "known_error": "In our tests on 74 crystals, none a known magnet or with a U, 83 quadrupole couplings lay typically 10% from the measured ones, but small ones can be far off, and in four salts with nearly degenerate d orbitals Fe's Mössbauer splittings were mostly 1.6 to 3 times too large."}, "notes": ["The gradients are for atoms at rest. Vzz is the tensor's principal value of largest size. A coupling is the size of eQVzz/h, for the isotope's tabulated quadrupole moment Q (Stone, IAEA, INDC(NDS)-0833, 2021). A site's number counts its element's sites in the structure's order.", "Spin–orbit coupling is left out, which can move the gradients at and beside Np. In our tests it moved some heavy elements' by next to nothing, and Bi's in Bi₂Se₃ by over half.", "The gradients are those of the magnetic state, whose order, uneven filling of the orbitals or slight distortion can give a site a gradient or an asymmetry that the structure's symmetry forbids. Where it makes a site's atoms differ, the largest is given. An NQR line leaves out the hyperfine field of that order, which would split it.", "The remaining notes are on the crystal's structure and ground state.", "The ground state's moments on neptunium are the spins alone, without the orbital moments that spin–orbit coupling brings. The real moments on neptunium, and their order, may be quite different, or they may vanish.", "With spin–orbit coupling a gap in r²SCAN+U is usually too narrow, so it needn't be nearer the real one than the gap without.", "r²SCAN+U can choose the wrong magnetic order, or give one to a crystal that really has none."], "caution": "The crystal's structure or ground state is in some doubt; see the notes after the results.", "values": {"sites": {"Na": {"Vzz_1e21_V_per_m2": 1.37, "asymmetry": 0.18, "Vzz_axis": "at right angles to c", "isotope": "23Na", "quadrupole_coupling_size_MHz": 3.44, "highest_NQR_line_MHz": 1.73}, "Np": {"Vzz_1e21_V_per_m2": null}, "O1": {"Vzz_1e21_V_per_m2": 3.35, "asymmetry": 0.0, "isotope": "17O", "quadrupole_coupling_size_MHz": 2.08, "highest_NQR_line_MHz": 0.623}, "O2": {"Vzz_1e21_V_per_m2": 3.38, "asymmetry": 0.76, "isotope": "17O", "quadrupole_coupling_size_MHz": 2.09, "highest_NQR_line_MHz": 0.576}}}, "structure": {"cell": {"a": 7.468, "c": 4.617}, "sites": [["Na", "8h", 0.1973, 0.4025, 0], ["Np", "2a", 0, 0, 0], ["O", "2b", 0, 0, 0.5], ["O", "8h", 0.0784, 0.7435, 0]], "relaxed_in": "r²SCAN+U (U = 1 eV on Np)", "starting_structure": "a measured one from the Crystallography Open Database"}, "ground_state": {"method": "r²SCAN+U", "program": "dft", "energy_above_hull_meV_per_atom": 0, "magnetic_order": "antiferromagnetic"}, "notes_on_the_results": {"notes": ["In 10²¹ V/m², Vzz comes out as +7.54 (asymmetry 0.00) at Np. That isn't given as a value, since the f shell may be partly filled, and this calculation can't be relied on for which of its orbitals are filled.", "The remaining notes are on the crystal's structure and ground state.", "The electrons with a U may settle in several states, and this is the lowest that a search found in this cell.", "The ground state's band edges weren't searched for again with spin–orbit coupling, so its gap with that may be too wide."]}, "run_times": {"this_property": ["r²SCAN+U single point with electric field gradients (40 atoms, 96 k-points, spin-polarised): 29 s on 16 vCPUs (AMD EPYC)."]}}